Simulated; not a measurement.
{"fragment": "HCl", "formula": "HCl", "covered_by": "C*, 6 in the cell, or 5.3 a nm²", "face": "Mo(110)", "about": "Part of a network of reactions for the thermal atomic layer deposition of Mo on itself. The slab was cut from the crystal at rev-vdW-DF2's lattice (a = 3.149 Å), and is 6.7 Å thick, with its lowest 50% of atoms held. In rev-vdW-DF2's tests of this slab with Cl, CO and an adatom, a finer k-mesh than the energies' moved an energy of adsorption by up to 0.03 eV (1.5%), a wider cell (where the site was the same) by 0.02 eV (0.8%), and more held layers by 0.02 eV (0.9%), where the percentages are of those energies' mean size. ", "method": "Plane-wave PAW DFT in our DFT code. rev-vdW-DF2 made the structures and vibrations, from starts that learned potentials proposed, and r²SCAN+rVV10, optB88-vdW and RPBE are single points on those structures. optB88-vdW is close kin to rev-vdW-DF2, so their agreement shows little. RPBE has no dispersion, so it binds large fragments too weakly, to the slab and to each other. A star marks what is adsorbed. Energies are electronic, with no zero-point energy unless they say so. PET-MAD ran with D3 dispersion. The slab is Mo64, with its lowest 32 atoms held, in a cell of 1.12 nm² by 25 Å, with a dipole correction. Its k-mesh is 2×2 shifted for structures and 3×3 for energies, which are extrapolated from a Gaussian smearing of 0.2 eV. Each energy had a search for lower electronic states. rev-vdW-DF2's also tested for a magnet, and the other methods have spin only where it found one. In a bond or a structure the slab's atoms are marked (s) and the layer's (l), and z is from the slab's highest atom under the layer alone. Atoms count as bonded within 1.22 times the sum of their covalent radii plus 0.1 Å, and hollows of different stacking aren't told apart. Wavenumbers are with the slab held still, so by the reduced mass the stretch of a bond to one of its atoms is too low, by up to about half where that atom is much the lighter. The layer is held still too, so the stretch of a heavy atom's bond to one of its light atoms can be several times too low. The layer's copies are spectators, and whatever the equation names is added to them. Every structure has that same count, which stay whole on the slab but are arranged anew, and its energy is taken against the layer alone, as its own search arranged it, which needn't be the lowest way. What is added can squeeze the spectators into the rest of a small cell, which can cost more than on a wide face at this coverage. Only a metal atom that is added, bare or in a complex, may bond to spectators, and not if one of its ligands is their like. Any other bond to one counts as another species, and so as another step. Whether such a layer would form, or last at a process's temperature, isn't tested here.", "the_layer_alone_in_rev-vdW-DF2": {"copies_by_their_bonds": {"C to 5 Mo": 3, "C to 4 Mo": 2, "C to 3 Mo": 1}}, "known_errors": ["Against 9 binding energies of H, O and small molecules on Ru, Rh and Ir, derived from measurements, the mean absolute error was 0.33 eV (29% of the mean size) in rev-vdW-DF2, 0.49 (43%) in r²SCAN+rVV10, 0.33 (29%) in optB88-vdW and 0.29 (25%) in RPBE. In rev-vdW-DF2, all of them were too strong. RPBE's error is mostly that of NH₃ and two alkanes, which it binds too weakly or not at all. In rev-vdW-DF2, 7 differences between them of over 0.2 eV (0.61 on average) were 25% off, and 100% had the right sign. So rev-vdW-DF2 missed our pass mark (0.2 eV and 25%, with differences under 50% off and 85% right in sign). Trends between faces are barely tested. No measured case had a halogen, a precursor or a large ligand, or was on Mo or a compound.", "That check is of clean faces. Among spectators only two values were checked, water's binding among O on Ru and CO's barrier to burning among O on Rh (with 0.44 of a layer, against the measured 0.5), and the mean absolute error was 0.18 eV (20% of the mean size) in rev-vdW-DF2, 0.33 (37%) in r²SCAN+rVV10, 0.18 (21%) in optB88-vdW and 0.27 (30%) in RPBE. These are too few for a pass.", "A lower arrangement may exist. A fragment that is no step's reactant has seldom had such a start.", "Of 161 random states and tops on covered faces, a search twice as long from another seed found one lower by over 0.1 eV for 29 (18%), by 1.12 eV at most, and only a higher one for 25. It found one for 1 of the 2 that had none.", "In 14 random cases with no spin in the narrower cells, VASP's r²SCAN+rVV10 gave the saddles' heights over their two ends within 0.008 eV of this program's on average (1.0% of their mean size), and 0.04 eV at worst."], "search": "The learned potential PET-MAD relaxed 56 starts, and then 32 changes to the lowest. One more had DFT's state on the clean face, held while the spectators settled. Some were set aside, as it broke up (22 starts); it bonded to a spectator (11 starts). Another learned potential relaxed the lowest again. DFT relaxed 6 of the proposed structures.", "reaction": "HCl(g) → HCl*", "its_energy_eV": {"covered": {"rev-vdW-DF2": -0.38, "r²SCAN+rVV10": -0.45, "optB88-vdW": -0.39, "RPBE": 0.08, "range": "0.53 eV, 163% of their mean size (0.07 eV without RPBE)", "signs": "differ, but only by RPBE's"}, "clean": {"rev-vdW-DF2": -0.36, "r²SCAN+rVV10": -0.43, "optB88-vdW": -0.37, "RPBE": 0.06}}, "rise_from_the_clean_face_eV": {"rev-vdW-DF2": -0.02, "r²SCAN+rVV10": -0.01, "optB88-vdW": -0.02, "RPBE": 0.03, "range": "0.05 eV, of values near zero (0.01 eV without RPBE)", "signs": "too near zero to tell"}, "in_rev-vdW-DF2": {"bonded": "Cl to 1 Mo", "bonded_on_the_clean_face": "Cl to 1 Mo", "bonds_to_the_slab_Å": {"Cl1–Mo(s)": [2.73]}, "own_bonds_Å": {"Cl1–H2": 1.31}, "bader_charge_e": 0.01, "bader_charges_e": {"Cl1": -0.28, "H2": 0.29}, "work_function_eV": {"the_layer_alone": 5.18, "with_it": 4.75}, "wavenumbers_cm-1": "48 57 120 147 408 2674", "to_the_nearest_spectators_Å": ["Cl1–C(l) 3.34", "Cl1–C(l) 3.45", "Cl1–C(l) 4.26"], "structure_Å": "Cl1 0.00 0.00 2.60; H2 -0.64 -1.11 2.87; Mo(s) -0.24 -0.03 -0.11; C(l) -1.22 -1.82 0.08; C(l) -2.06 0.92 -0.01; C(l) 3.38 1.12 0.26"}, "doubts": ["Some of these results are doubtful; see the notes after them."], "notes_on_the_results": {"doubts": ["In rev-vdW-DF2 2 of 6 starts of HCl* didn't stay as they were. The lowest of those became Cl* + H*, 2.23 eV below the given state, which may be short-lived.", "In rev-vdW-DF2 4 of 5 starts of HCl* on the clean face didn't stay as they were. The lowest of those became Cl* + H*, 2.54 eV below the given state, which may be short-lived."]}, "run_times": ["a search for a fragment's layers with the learned potential PET-MAD (82 atoms): 2,179 s on 16 vCPUs (AMD EPYC).", "anneals by molecular dynamics, and relaxations with a learned potential, and not DFT (70 atoms): 123 s on one shared H100.", "relaxations with a learned potential, and not DFT, 2 runs (70 to 72 atoms): 2 to 3 s each on one shared H100.", "rev-vdW-DF2 relaxation of a slab in our DFT code, 10 runs (70 to 72 atoms): 46 to 828 s each on 16 vCPUs (AMD EPYC, Intel Xeon).", "rev-vdW-DF2 single point on a slab in our DFT code, with a search for lower electronic states, 4 runs (70 to 72 atoms): 46 to 382 s each on 16 vCPUs (AMD EPYC, Intel Xeon).", "a search for a fragment's poses with the learned potential PET-MAD (66 atoms): 84 s on 16 vCPUs (AMD EPYC).", "a search for a fragment's poses among spectators with the learned potential PET-MAD (72 atoms): 205 s on 16 vCPUs (AMD EPYC).", "a search for spectators' places around a held fragment with the learned potential PET-MAD (72 atoms): 137 s on 16 vCPUs (AMD EPYC).", "r²SCAN+rVV10 single point on a slab in our DFT code, with a search for lower electronic states, 2 runs (70 to 72 atoms): 197 to 641 s each on 16 vCPUs (AMD EPYC, Intel Xeon).", "optB88-vdW single point on a slab in our DFT code, with a search for lower electronic states, 2 runs (70 to 72 atoms): 58 to 188 s each on 16 vCPUs (AMD EPYC, Intel Xeon).", "RPBE single point on a slab in our DFT code, with a search for lower electronic states, 2 runs (70 to 72 atoms): 51 to 68 s each on 16 vCPUs (AMD EPYC, Intel Xeon).", "rev-vdW-DF2 force constants of an adsorbate by finite differences in our DFT code (72 atoms): 231 s on 16 vCPUs (AMD EPYC)."]}